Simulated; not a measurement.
{"formula": "TiCo6Zn5", "space_group": "P2/m", "property": "magnetic ground state among collinear orders", "method": {"name": "r²SCAN", "program": "dft", "known_error": "On metals of V to Ni other than oxides and halides in our tests, it told rightly whether a magnet has a net moment or is an antiferromagnet in 82 of 96, made strong magnets' net moments 14% too large on average, and gave moments to 13 of 22 that have no magnetic order. Its competing phases and elements may have used any of our builds. Put on one zero, their energies agreed within 0.13 meV per atom in nine of ten, but about one magnetic run in fifty ended in another state."}, "notes": ["The moments are spins alone, and a site's is that within a sphere whose radius is about 0.4 of its atom's shortest bond.", "A label such as Co1 counts that element's sites, in the structure's order.", "r²SCAN puts the magnetic metals Cr, Fe and Co too low in energy beside many of their compounds, so one that has been made can seem unstable, most of all where that element is among its competing phases.", "Plain r²SCAN's moments in the antiferromagnetic metals that we tested were about right where the measured ones are large, but 1 to 2 μB too high where those are about 2 μB or less. Plain r²SCAN also gives moments, small or large, to many metals that have no magnetic order."], "caution": "Some of these results are doubtful; see the notes after them.", "values": {"magnetic_order": "antiferromagnetic", "kind_of_order_is_decided_in_this_method": true, "net_moment_μB_per_formula_unit": 0.0, "site_moments_μB": {"Co1": [1.29, -1.29], "Co2": [1.51, -1.51]}, "list_of_orders_from_another_structure_or_filling": [{"order": "spins opposed in all of the Co1–Ti pairs at 2.51 Å, all of the Co2–Co2 pairs at 2.75 Å, half of the Co1–Co1 pairs at 2.79 Å, all of the Co1–Co2 pairs at 4.05 Å and 1/3 at 4.09 Å (0.6 μB on Ti)", "energy_meV_per_magnetic_atom": -41}, {"order": "spins opposed in all of the Co2–Co2 pairs at 2.75 Å, all of the Co1–Co1 pairs at 2.79 Å, all of the Co1–Co2 pairs at 4.05 Å and all at 4.09 Å", "energy_meV_per_magnetic_atom": -39}, {"order": "spins opposed in all of the Co2–Co2 pairs at 2.75 Å, half of the Co1–Co1 pairs at 2.79 Å, half of the Co1–Co2 pairs at 4.05 Å and 2/3 at 4.09 Å", "energy_meV_per_magnetic_atom": -37}, {"order": "the ground state's order (spins opposed in all of the Co2–Co2 pairs at 2.75 Å, half of the Co1–Co1 pairs at 2.79 Å, half of the Co1–Co2 pairs at 4.05 Å and 1/3 at 4.09 Å)", "energy_meV_per_magnetic_atom": -33}, {"order": "parallel spins on Co1 and Co2 with Ti opposed (0.5 μB on Ti)", "energy_meV_per_magnetic_atom": 0}]}, "structure": {"cell": {"a": 4.212, "b": 5.537, "c": 6.384, "beta": 101.41}, "sites": [["Ti", "1a", 0, 0, 0], ["Co", "2j", 0.5, 0.2555, 0], ["Co", "4o", 0.1432, 0.2458, 0.3407], ["Zn", "1b", 0, 0.5, 0], ["Zn", "2m", 0.3651, 0, 0.6763], ["Zn", "2n", 0.3591, 0.5, 0.6725]], "relaxed_in": "r²SCAN", "starting_structure": "a calculated one from the Alexandria database"}, "ground_state": {"method": "r²SCAN", "program": "dft", "energy_above_hull_meV_per_atom": 100}, "notes_on_the_results": {"notes": ["By their coarse meshes of k-points, the list's energies can be several meV off.", "The runs in the list of orders had another structure, spin state or filling of the orbitals than the ground state, so their energies don't measure the coupling of its spins.", "The crystal's relaxation began in space group Cmmm with 12 atoms in the primitive cell, and didn't keep that symmetry.", "Spins are parallel out to 2.56 Å, and opposed in all of the Co1–Co1 pairs at 2.71 Å and in none of the Co2–Co2 pairs at 2.72 Å.", "This is the lowest state found from 36 collinear starts. The list's distances and energies, per Co, are from rougher runs with fewer k-points, on the structure to which parallel spins first relaxed. With the two compared states relaxed and with the full k-points, this state lies 27 meV per Co below parallel spins. The order that is lowest in the list ends 9.7 meV per Co above this one. It seems to lack the change of structure that this one has. So that difference may be no coupling of the spins, and the pattern of the opposed spins is in doubt. The list leaves out further states, from −28 up.", "Parallel spins gain 33 meV per Co by a distortion that changes the crystal's symmetry, to which an opposed order led, and the comparison allows for that."]}}